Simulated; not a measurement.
{"formula": "Pr2(C2O4)(HPO3)2·4H2O", "space_group": "P-1", "property": "band gap's change with temperature", "method": {"name": "the non-adiabatic theory of Allen, Heine and Cardona, with r²SCAN's electrons and harmonic phonons from displaced atoms in a supercell", "program": "VASP 6.6.1, with our DFT code for the Born charges and the electronic permittivity; UPET 0.3.1 for the learned potentials; phonopy 4.13.0 to test the phonons; and our own scripts for the force constants, the longest polar waves and Fröhlich's estimate", "known_error": "In our tests on tetrahedral group IV, III–V and II–VI semiconductors, 12 slopes near 300 K were typically 12% off measurement, mostly too gentle, and 15 zero-point shifts 40% off (most against the values in Miglio et al., arXiv:2011.12765), mostly too large in size, but other crystals may err far more: in LiH the method missed nearly all of the gap's measured fall from 0 to 300 K."}, "notes": ["Each shift, and each change of the cell, is from the static crystal, whose atoms are at rest. A band edge's shift is positive upward in energy. The edges' wave vectors are the ground state's, and a real or warm crystal may order its valleys otherwise. Excitons, spin–orbit coupling and the phonons' anharmonicity are left out.", "The phonons were calculated in one supercell, of 120 atoms and with one wave vector for its electrons, and interpolated to a mesh of 12×12×12, with a correction for longer polar waves.", "A broadening of the levels by 20 meV leaves the polar phonons' part of the slope unsure by about 20%, and usually too steep.", "Those runs hold the 4f electrons of Pr in the core.", "Fröhlich's binding, αħω, is what the field of the polar phonons alone would give a carrier at its band edge, and is only for comparison. Its mass is the square of the mean of √m over directions and over the edge's bands, a polar phonon's energy from the edge.", "A band edge's k is in the reciprocal vectors of the cell that is given.", "The remaining notes are on the crystal's structure and ground state.", "Pr is calculated as trivalent, with its 4f electrons held in the core, so their moment and levels are left out. Its PAW file is pslibrary's, regenerated with an added f projector that was set by agreement with VASP.", "Pr's filled 4f level can really lie above the anions' bands, and narrow the gap greatly.", "The gap in r²SCAN is usually too narrow, unless a real 4f level lies inside it."], "caution": "Some of these results are doubtful; see the notes after them.", "structure": {"cell": {"a": 6.701, "b": 7.092, "c": 7.646, "alpha": 109.89, "beta": 94.69, "gamma": 90.03}, "sites": [["Pr", "2i", 0.1325, 0.2251, 0.4363], ["H", "2i", 0.1765, 0.5188, 0.8357], ["H", "2i", 0.2885, 0.3344, 0.8706], ["H", "2i", 0.3849, 0.7144, 0.3036], ["H", "2i", 0.4413, 0.8382, 0.0603], ["H", "2i", 0.4709, 0.2383, 0.1308], ["C", "2i", 0.068, 0.9122, 0.0011], ["P", "2i", 0.3271, 0.7475, 0.483], ["O", "2i", 0.0605, 0.7621, 0.8541], ["O", "2i", 0.176, 0.9332, 0.1482], ["O", "2i", 0.1814, 0.5753, 0.4705], ["O", "2i", 0.2017, 0.9378, 0.5386], ["O", "2i", 0.2067, 0.3775, 0.7791], ["O", "2i", 0.4417, 0.2234, 1.0001], ["O", "2i", 0.4837, 0.2369, 0.3894]], "relaxed_in": "r²SCAN", "starting_structure": "a measured one from the Crystallography Open Database"}, "values": {"slope_at_300_K_meV_per_K": null, "zero_point_shift_meV": null, "shift_at_300_K_meV": null, "change_from_0_to_300_K_meV": null, "band_gap_at_300_K_in_r²SCAN_eV": null, "by_vibrations_at_a_fixed_lattice": {"slope_at_300_K_meV_per_K": -1.95, "zero_point_shift_meV": -1787, "shift_at_300_K_meV": -2212}, "valence_edge_at_a_fixed_lattice": {"at": "the zone-boundary point k = (0.5, 0, 0)", "slope_at_300_K_meV_per_K": 0.99, "zero_point_shift_meV": 804, "shift_at_300_K_meV": 1021}, "conduction_edge_at_a_fixed_lattice": {"at": "the zone-boundary point k = (0, 0.5, −0.5)", "slope_at_300_K_meV_per_K": -0.96, "zero_point_shift_meV": -983, "shift_at_300_K_meV": -1191}, "frohlich_coupling": {"hole": 20, "electron": 16}, "frohlich_binding_meV": {"hole": 1044, "electron": 821}, "frohlich_mass_m_e": {"hole": 25, "electron": 16}, "mean_electronic_permittivity": 2.6, "mean_static_permittivity": 6.0, "mean_polar_phonon_meV": 51, "mean_phonon_meV": 107, "rms_displacement_along_one_axis_pm": {"H": {"0 K": 14.7, "300 K": 20.6}, "C": {"0 K": 5.9, "300 K": 11.7}, "O": {"0 K": 7.4, "300 K": 15.4}, "P": {"0 K": 4.7, "300 K": 10.2}, "Pr": {"0 K": 3.4, "300 K": 9.0}}}, "ground_state": {"method": "r²SCAN", "program": "our DFT code", "energy_above_hull_meV_per_atom": 118, "band_gap_eV": 4.28, "magnetic_order_without_4f_moments": "none"}, "notes_on_the_results": {"notes": ["The zero-point shift is larger than 1.5 eV, far beyond any that we have tested, so it's doubtful.", "By 300 K the gap moves by over half of itself, which is too much for a theory of second order.", "Relaxed again for the vibrations, in the same cell, the atoms move by up to 0.02 Å.", "The thermal expansion is left out, since in the learned potential PET-OMat, which relaxes the structure in place of DFT, some modes change so steeply with strain that the approximation fails by 300 K, as it does near a soft mode or in a very anharmonic crystal.", "Taken at face value it gives a mean linear coefficient of 25.1 × 10⁻⁶/K.", "Without the expansion there are no totals, and the values at a fixed lattice aren't those of a real crystal.", "Halving that mesh moves the shifts at 0 and 300 K by 11 and 11 meV, and the slope by 0.00 meV/K.", "Another valley lies close to the valence edge, and may shift differently.", "A hole couples so strongly that it may well trap itself, which this theory leaves out.", "An electron couples so strongly that it may well trap itself, which this theory leaves out.", "H moves so far that anharmonicity, which is left out, probably matters at 300 K.", "In a first supercell, of 60 atoms, a phonon branch came out imaginary or nearly so between the calculated wave vectors, so the run was repeated in one of 120 atoms, whose result this is.", "In VASP's runs for the vibrations, the gap between the wave vectors of the ground state's edges is 4.23 eV before any shift."]}, "run_times": {"this_property": ["Our DFT code, r²SCAN single point (30 atoms, 36 k-points): 4 s on 16 vCPUs (AMD EPYC).", "Our DFT code, r²SCAN DFPT permittivity and Born charges with their ground state (30 atoms, 36 k-points): 91 s on 16 vCPUs (AMD EPYC).", "The learned potential PET-OMat, relaxation, and quasi-harmonic phonons in supercells (30-atom unit cell): 6.8 min on 16 vCPUs (AMD EPYC).", "Our DFT code, r²SCAN single point with band energies, 2 runs (30 atoms, 36 k-points): 13 s (bands at 14 k-points) and 14 s (bands at 15 k-points) on 16 vCPUs (Intel Xeon)."]}}